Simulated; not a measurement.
{"formula": "U(BH4)4", "space_group": "Cmcm", "property": "infrared spectrum", "method": {"name": "r²SCAN+rVV10, from the harmonic vibrations at Γ and the Born charges, with those charges from Berry phases, and with the electronic permittivity in HSE06", "program": "dft", "known_error": "In our tests of r²SCAN on 200 measured infrared and Raman lines of 41 crystals, half of the frequencies were within 1.6% and nine in ten within 7%, soft ones worst, but no intensity was compared with a measurement; none of those tests was on a magnet."}, "notes": ["In our tests HSE06's electronic permittivity was 5% below the measured one in MnO, and 7 to 25% below PBEsol+U's in four oxides.", "By symmetry, the optical modes are 19Ag + 16B1g + 12B2g + 16B3g, seen in Raman spectra alone; 15B1u + 18B2u + 15B3u, seen in infrared spectra alone; and 12Au, seen in neither.", "Only a few kinds of bond are examined in naming a mode's motion, so it may also stretch others.", "The lines are at their harmonic, transverse frequencies, and a negative one is imaginary. Stability away from Γ wasn't calculated. Intensities are areas, averaged over directions and for a mole of the formula as it's written. A relative one has the largest as 100, and is null where symmetry forbids the line. Brackets give the direction of the field that is absorbed. Only the main shares of the kinetic energy are given.", "Harmonic stretches of bonds to H lie several per cent above the real ones.", "The values leave out spin–orbit coupling.", "The remaining notes are on the crystal's structure and ground state.", "A real form can lie above another if it is made at high pressure or temperature. DFT can also misrank two forms, as r²SCAN puts rutile above anatase, and hcp Co above bcc.", "A partly filled 5f shell has several states in r²SCAN, and a calculation can end in one that is up to 0.1 eV per atom above the lowest, with another gap and another ranking of the magnetic orders.", "The ground state's moments on uranium are the spins alone, without the orbital moments that spin–orbit coupling brings. The real moments on uranium, and their order, may be quite different, or they may vanish.", "r²SCAN puts the filled 5f levels of uranium too high and the empty ones too low, so the real gap may be much wider than r²SCAN's.", "r²SCAN+rVV10 can choose the wrong magnetic order, or give one to a crystal that really has none."], "caution": "The crystal's structure or ground state is in some doubt; see the notes after the results.", "structure": {"cell": {"a": 7.883, "b": 7.794, "c": 11.596}, "sites": [["U", "4c", 0, 0.1954, 0.25], ["B", "8f", 0, 0.2648, 0.0392], ["B", "8g", 0.2135, 0.9046, 0.25], ["H", "8f", 0, 0.3014, 0.5606], ["H", "8f", 0, 0.3913, 0.104], ["H", "8g", 0.1375, 0.4531, 0.25], ["H", "8g", 0.2024, 0.7474, 0.25], ["H", "16h", 0.1266, 0.182, 0.0707], ["H", "16h", 0.1475, 0.0405, 0.662]], "relaxed_in": "r²SCAN+rVV10", "starting_structure": "a calculated one from the Materials Project"}, "values": {"infrared_active_lines": 48, "strongest_line_cm-1": null, "as_calculated_for_the_unstable_structure": {"strongest_line_cm-1": 2386, "its_intensity_km_per_mol": 1358, "total_intensity_km_per_mol": 10968, "highest_polar_longitudinal_frequency_cm-1": 2644, "lines": [{"frequency_cm-1": -166, "symmetry": "Au", "relative_intensity": null, "raman_active": false, "kinetic_energy": "H 96%", "motion": "turns BH₄ groups"}, {"frequency_cm-1": -157, "symmetry": "B2g", "relative_intensity": null, "raman_active": true, "kinetic_energy": "H 98%", "motion": "turns BH₄ groups"}, {"frequency_cm-1": 29, "symmetry": "B1g", "relative_intensity": null, "raman_active": true, "kinetic_energy": "U 84%"}, {"frequency_cm-1": 42, "symmetry": "Ag", "relative_intensity": null, "raman_active": true, "kinetic_energy": "U 87%"}, {"frequency_cm-1": 45, "symmetry": "B3g", "relative_intensity": null, "raman_active": true, "kinetic_energy": "U 82%"}, {"frequency_cm-1": 128, "symmetry": "B3u (∥ a)", "relative_intensity": 0, "raman_active": false, "kinetic_energy": "H 61%, B 36%"}, {"frequency_cm-1": 133, "symmetry": "B2g", "relative_intensity": null, "raman_active": true, "kinetic_energy": "B 70%, H 30%", "motion": "shifts BH₄ groups"}, {"frequency_cm-1": 134, "symmetry": "Au", "relative_intensity": null, "raman_active": false, "kinetic_energy": "B 67%, H 33%", "motion": "shifts BH₄ groups"}, {"frequency_cm-1": 151, "symmetry": "B1g", "relative_intensity": null, "raman_active": true, "kinetic_energy": "H 52%, B 48%", "motion": "shifts BH₄ groups"}, {"frequency_cm-1": 154, "symmetry": "B1u (∥ c)", "relative_intensity": 0, "raman_active": false, "kinetic_energy": "B 63%, H 36%", "motion": "shifts BH₄ groups"}, {"frequency_cm-1": 189, "symmetry": "B3g", "relative_intensity": null, "raman_active": true, "kinetic_energy": "B 65%, H 35%", "motion": "shifts BH₄ groups"}, {"frequency_cm-1": 207, "symmetry": "B2u (∥ b)", "relative_intensity": 8, "raman_active": false, "kinetic_energy": "B 64%, H 24%", "motion": "shifts BH₄ groups"}, {"frequency_cm-1": 211, "symmetry": "B3u (∥ a)", "relative_intensity": 7, "raman_active": false, "kinetic_energy": "B 49%, H 37%", "motion": "shifts BH₄ groups"}, {"frequency_cm-1": 215, "symmetry": "B1g", "relative_intensity": null, "raman_active": true, "kinetic_energy": "H 69%, B 25%", "motion": "turns BH₄ groups"}, {"frequency_cm-1": 222, "symmetry": "Ag", "relative_intensity": null, "raman_active": true, "kinetic_energy": "B 73%, H 27%", "motion": "shifts BH₄ groups"}, {"frequency_cm-1": 229, "symmetry": "B1g", "relative_intensity": null, "raman_active": true, "kinetic_energy": "B 64%, H 30%", "motion": "shifts BH₄ groups"}, {"frequency_cm-1": 236, "symmetry": "B3u (∥ a)", "relative_intensity": 1, "raman_active": false, "kinetic_energy": "H 52%, B 48%", "motion": "shifts BH₄ groups"}, {"frequency_cm-1": 243, "symmetry": "Au", "relative_intensity": null, "raman_active": false, "kinetic_energy": "B 71%, H 29%", "motion": "shifts BH₄ groups"}, {"frequency_cm-1": 252, "symmetry": "B1u (∥ c)", "relative_intensity": 1, "raman_active": false, "kinetic_energy": "B 66%, H 24%", "motion": "shifts BH₄ groups"}, {"frequency_cm-1": 255, "symmetry": "B2g", "relative_intensity": null, "raman_active": true, "kinetic_energy": "B 69%, H 31%", "motion": "shifts BH₄ groups"}, {"frequency_cm-1": 260, "symmetry": "B3g", "relative_intensity": null, "raman_active": true, "kinetic_energy": "B 70%, H 22%", "motion": "shifts BH₄ groups"}, {"frequency_cm-1": 263, "symmetry": "B2u (∥ b)", "relative_intensity": 2, "raman_active": false, "kinetic_energy": "B 75%, H 21%", "motion": "shifts BH₄ groups"}, {"frequency_cm-1": 265, "symmetry": "Ag", "relative_intensity": null, "raman_active": true, "kinetic_energy": "B 70%, H 20%", "motion": "shifts BH₄ groups"}, {"frequency_cm-1": 376, "symmetry": "B3g", "relative_intensity": null, "raman_active": true, "kinetic_energy": "H 92%", "motion": "turns BH₄ groups"}, {"frequency_cm-1": 381, "symmetry": "Au", "relative_intensity": null, "raman_active": false, "kinetic_energy": "H 96%", "motion": "turns BH₄ groups"}, {"frequency_cm-1": 384, "symmetry": "B2g", "relative_intensity": null, "raman_active": true, "kinetic_energy": "H 95%", "motion": "turns BH₄ groups"}, {"frequency_cm-1": 389, "symmetry": "B1u (∥ c)", "relative_intensity": 1, "raman_active": false, "kinetic_energy": "H 87%", "motion": "turns BH₄ groups"}, {"frequency_cm-1": 395, "symmetry": "Ag", "relative_intensity": null, "raman_active": true, "kinetic_energy": "B 71%, H 27%", "motion": "shifts BH₄ groups"}, {"frequency_cm-1": 396, "symmetry": "B2u (∥ b)", "relative_intensity": 36, "raman_active": false, "kinetic_energy": "B 71%, H 26%", "motion": "shifts BH₄ groups"}, {"frequency_cm-1": 398, "symmetry": "B3u (∥ a)", "relative_intensity": 32, "raman_active": false, "kinetic_energy": "B 67%, H 30%", "motion": "shifts BH₄ groups"}, {"frequency_cm-1": 399, "symmetry": "B1g", "relative_intensity": null, "raman_active": true, "kinetic_energy": "B 67%, H 30%", "motion": "shifts BH₄ groups"}, {"frequency_cm-1": 431, "symmetry": "B1u (∥ c)", "relative_intensity": 30, "raman_active": false, "kinetic_energy": "B 68%, H 24%", "motion": "shifts BH₄ groups"}, {"frequency_cm-1": 469, "symmetry": "B3g", "relative_intensity": null, "raman_active": true, "kinetic_energy": "B 69%, H 21%", "motion": "shifts BH₄ groups"}, {"frequency_cm-1": 477, "symmetry": "B2u (∥ b)", "relative_intensity": 0, "raman_active": false, "kinetic_energy": "B 78%, H 22%", "motion": "shifts BH₄ groups"}, {"frequency_cm-1": 484, "symmetry": "Ag", "relative_intensity": null, "raman_active": true, "kinetic_energy": "B 78%, H 22%", "motion": "shifts BH₄ groups"}, {"frequency_cm-1": 566, "symmetry": "Au", "relative_intensity": null, "raman_active": false, "kinetic_energy": "H 97%", "motion": "turns BH₄ groups"}, {"frequency_cm-1": 566, "symmetry": "B2g", "relative_intensity": null, "raman_active": true, "kinetic_energy": "H 97%", "motion": "turns BH₄ groups"}, {"frequency_cm-1": 566, "symmetry": "B3g", "relative_intensity": null, "raman_active": true, "kinetic_energy": "H 97%", "motion": "turns BH₄ groups"}, {"frequency_cm-1": 567, "symmetry": "B1u (∥ c)", "relative_intensity": 0, "raman_active": false, "kinetic_energy": "H 98%", "motion": "turns BH₄ groups"}, {"frequency_cm-1": 579, "symmetry": "Ag", "relative_intensity": null, "raman_active": true, "kinetic_energy": "H 90%", "motion": "turns BH₄ groups"}, {"frequency_cm-1": 594, "symmetry": "B3u (∥ a)", "relative_intensity": 0, "raman_active": false, "kinetic_energy": "H 89%", "motion": "turns BH₄ groups"}, {"frequency_cm-1": 598, "symmetry": "B3g", "relative_intensity": null, "raman_active": true, "kinetic_energy": "H 91%", "motion": "turns BH₄ groups"}, {"frequency_cm-1": 599, "symmetry": "Au", "relative_intensity": null, "raman_active": false, "kinetic_energy": "H 91%", "motion": "turns BH₄ groups"}, {"frequency_cm-1": 599, "symmetry": "B1g", "relative_intensity": null, "raman_active": true, "kinetic_energy": "H 88%", "motion": "turns BH₄ groups"}, {"frequency_cm-1": 600, "symmetry": "B2g", "relative_intensity": null, "raman_active": true, "kinetic_energy": "H 90%", "motion": "turns BH₄ groups"}, {"frequency_cm-1": 606, "symmetry": "B2u (∥ b)", "relative_intensity": 0, "raman_active": false, "kinetic_energy": "H 92%", "motion": "turns BH₄ groups"}, {"frequency_cm-1": 621, "symmetry": "B1u (∥ c)", "relative_intensity": 0, "raman_active": false, "kinetic_energy": "H 92%", "motion": "turns BH₄ groups"}, {"frequency_cm-1": 624, "symmetry": "B1g", "relative_intensity": null, "raman_active": true, "kinetic_energy": "H 91%", "motion": "turns BH₄ groups"}, {"frequency_cm-1": 624, "symmetry": "B3u (∥ a)", "relative_intensity": 0, "raman_active": false, "kinetic_energy": "H 91%", "motion": "turns BH₄ groups"}, {"frequency_cm-1": 675, "symmetry": "Ag", "relative_intensity": null, "raman_active": true, "kinetic_energy": "H 97%", "motion": "turns BH₄ groups"}, {"frequency_cm-1": 676, "symmetry": "B2u (∥ b)", "relative_intensity": 0, "raman_active": false, "kinetic_energy": "H 98%", "motion": "turns BH₄ groups"}, {"frequency_cm-1": 1045, "symmetry": "Au", "relative_intensity": null, "raman_active": false, "kinetic_energy": "H 94%", "motion": "bends BH₄ groups"}, {"frequency_cm-1": 1046, "symmetry": "B2g", "relative_intensity": null, "raman_active": true, "kinetic_energy": "H 94%", "motion": "bends BH₄ groups"}, {"frequency_cm-1": 1054, "symmetry": "B1u (∥ c)", "relative_intensity": 3, "raman_active": false, "kinetic_energy": "H 89%", "motion": "bends BH₄ groups"}, {"frequency_cm-1": 1058, "symmetry": "B3g", "relative_intensity": null, "raman_active": true, "kinetic_energy": "H 90%", "motion": "bends BH₄ groups"}, {"frequency_cm-1": 1064, "symmetry": "B2u (∥ b)", "relative_intensity": 1, "raman_active": false, "kinetic_energy": "H 87%", "motion": "bends BH₄ groups"}, {"frequency_cm-1": 1066, "symmetry": "Ag", "relative_intensity": null, "raman_active": true, "kinetic_energy": "H 88%", "motion": "bends BH₄ groups"}, {"frequency_cm-1": 1070, "symmetry": "B1u (∥ c)", "relative_intensity": 3, "raman_active": false, "kinetic_energy": "H 95%", "motion": "bends BH₄ groups"}, {"frequency_cm-1": 1072, "symmetry": "B3g", "relative_intensity": null, "raman_active": true, "kinetic_energy": "H 95%", "motion": "bends BH₄ groups"}, {"frequency_cm-1": 1076, "symmetry": "B1g", "relative_intensity": null, "raman_active": true, "kinetic_energy": "H 89%", "motion": "bends BH₄ groups"}, {"frequency_cm-1": 1078, "symmetry": "B3u (∥ a)", "relative_intensity": 10, "raman_active": false, "kinetic_energy": "H 88%", "motion": "bends BH₄ groups"}, {"frequency_cm-1": 1088, "symmetry": "B2g", "relative_intensity": null, "raman_active": true, "kinetic_energy": "H 91%", "motion": "bends BH₄ groups"}, {"frequency_cm-1": 1090, "symmetry": "Au", "relative_intensity": null, "raman_active": false, "kinetic_energy": "H 90%", "motion": "bends BH₄ groups"}, {"frequency_cm-1": 1108, "symmetry": "B1g", "relative_intensity": null, "raman_active": true, "kinetic_energy": "H 83%, B 17%", "motion": "bends BH₄ groups"}, {"frequency_cm-1": 1110, "symmetry": "B3u (∥ a)", "relative_intensity": 67, "raman_active": false, "kinetic_energy": "H 83%, B 17%", "motion": "bends BH₄ groups"}, {"frequency_cm-1": 1126, "symmetry": "B3g", "relative_intensity": null, "raman_active": true, "kinetic_energy": "H 92%", "motion": "bends BH₄ groups"}, {"frequency_cm-1": 1127, "symmetry": "B1u (∥ c)", "relative_intensity": 4, "raman_active": false, "kinetic_energy": "H 92%", "motion": "bends BH₄ groups"}, {"frequency_cm-1": 1129, "symmetry": "B2g", "relative_intensity": null, "raman_active": true, "kinetic_energy": "H 93%", "motion": "bends BH₄ groups"}, {"frequency_cm-1": 1130, "symmetry": "Au", "relative_intensity": null, "raman_active": false, "kinetic_energy": "H 93%", "motion": "bends BH₄ groups"}, {"frequency_cm-1": 1136, "symmetry": "Ag", "relative_intensity": null, "raman_active": true, "kinetic_energy": "H 85%, B 15%", "motion": "bends BH₄ groups"}, {"frequency_cm-1": 1136, "symmetry": "B2u (∥ b)", "relative_intensity": 57, "raman_active": false, "kinetic_energy": "H 85%, B 15%", "motion": "bends BH₄ groups"}, {"frequency_cm-1": 1172, "symmetry": "B1u (∥ c)", "relative_intensity": 68, "raman_active": false, "kinetic_energy": "H 87%", "motion": "bends BH₄ groups"}, {"frequency_cm-1": 1182, "symmetry": "Ag", "relative_intensity": null, "raman_active": true, "kinetic_energy": "H 88%", "motion": "bends BH₄ groups"}, {"frequency_cm-1": 1183, "symmetry": "B3g", "relative_intensity": null, "raman_active": true, "kinetic_energy": "H 89%", "motion": "bends BH₄ groups"}, {"frequency_cm-1": 1184, "symmetry": "B2u (∥ b)", "relative_intensity": 48, "raman_active": false, "kinetic_energy": "H 88%", "motion": "bends BH₄ groups"}, {"frequency_cm-1": 1189, "symmetry": "B1g", "relative_intensity": null, "raman_active": true, "kinetic_energy": "H 90%", "motion": "bends BH₄ groups"}, {"frequency_cm-1": 1189, "symmetry": "B3u (∥ a)", "relative_intensity": 32, "raman_active": false, "kinetic_energy": "H 90%", "motion": "bends BH₄ groups"}, {"frequency_cm-1": 1199, "symmetry": "Ag", "relative_intensity": null, "raman_active": true, "kinetic_energy": "H 90%", "motion": "bends BH₄ groups"}, {"frequency_cm-1": 1215, "symmetry": "B2u (∥ b)", "relative_intensity": 0, "raman_active": false, "kinetic_energy": "H 90%", "motion": "bends BH₄ groups"}, {"frequency_cm-1": 1228, "symmetry": "B1u (∥ c)", "relative_intensity": 0, "raman_active": false, "kinetic_energy": "H 99%", "motion": "bends BH₄ groups"}, {"frequency_cm-1": 1233, "symmetry": "B2u (∥ b)", "relative_intensity": 0, "raman_active": false, "kinetic_energy": "H 99%", "motion": "bends BH₄ groups"}, {"frequency_cm-1": 1235, "symmetry": "B3u (∥ a)", "relative_intensity": 0, "raman_active": false, "kinetic_energy": "H 99%", "motion": "bends BH₄ groups"}, {"frequency_cm-1": 1238, "symmetry": "B1g", "relative_intensity": null, "raman_active": true, "kinetic_energy": "H 99%", "motion": "bends BH₄ groups"}, {"frequency_cm-1": 1239, "symmetry": "B3g", "relative_intensity": null, "raman_active": true, "kinetic_energy": "H 99%", "motion": "bends BH₄ groups"}, {"frequency_cm-1": 1242, "symmetry": "Au", "relative_intensity": null, "raman_active": false, "kinetic_energy": "H 99%", "motion": "bends BH₄ groups"}, {"frequency_cm-1": 1243, "symmetry": "Ag", "relative_intensity": null, "raman_active": true, "kinetic_energy": "H 99%", "motion": "bends BH₄ groups"}, {"frequency_cm-1": 1245, "symmetry": "B2g", "relative_intensity": null, "raman_active": true, "kinetic_energy": "H 99%", "motion": "bends BH₄ groups"}, {"frequency_cm-1": 1314, "symmetry": "B3u (∥ a)", "relative_intensity": 3, "raman_active": false, "kinetic_energy": "H 100%", "motion": "bends BH₄ groups"}, {"frequency_cm-1": 1314, "symmetry": "B1g", "relative_intensity": null, "raman_active": true, "kinetic_energy": "H 100%", "motion": "bends BH₄ groups"}, {"frequency_cm-1": 1318, "symmetry": "B2u (∥ b)", "relative_intensity": 4, "raman_active": false, "kinetic_energy": "H 100%", "motion": "bends BH₄ groups"}, {"frequency_cm-1": 1318, "symmetry": "Ag", "relative_intensity": null, "raman_active": true, "kinetic_energy": "H 100%", "motion": "bends BH₄ groups"}, {"frequency_cm-1": 2262, "symmetry": "B1u (∥ c)", "relative_intensity": 22, "raman_active": false, "kinetic_energy": "H 97%", "motion": "stretches B–H"}, {"frequency_cm-1": 2265, "symmetry": "B3g", "relative_intensity": null, "raman_active": true, "kinetic_energy": "H 96%", "motion": "stretches B–H"}, {"frequency_cm-1": 2268, "symmetry": "Ag", "relative_intensity": null, "raman_active": true, "kinetic_energy": "H 96%", "motion": "stretches B–H"}, {"frequency_cm-1": 2270, "symmetry": "B2u (∥ b)", "relative_intensity": 9, "raman_active": false, "kinetic_energy": "H 96%", "motion": "stretches B–H"}, {"frequency_cm-1": 2280, "symmetry": "B3u (∥ a)", "relative_intensity": 38, "raman_active": false, "kinetic_energy": "H 92%", "motion": "stretches B–H antisymmetrically"}, {"frequency_cm-1": 2283, "symmetry": "B1g", "relative_intensity": null, "raman_active": true, "kinetic_energy": "H 92%", "motion": "stretches B–H antisymmetrically"}, {"frequency_cm-1": 2285, "symmetry": "Au", "relative_intensity": null, "raman_active": false, "kinetic_energy": "H 92%", "motion": "stretches B–H antisymmetrically"}, {"frequency_cm-1": 2288, "symmetry": "B2g", "relative_intensity": null, "raman_active": true, "kinetic_energy": "H 92%", "motion": "stretches B–H antisymmetrically"}, {"frequency_cm-1": 2291, "symmetry": "Ag", "relative_intensity": null, "raman_active": true, "kinetic_energy": "H 96%", "motion": "stretches B–H"}, {"frequency_cm-1": 2291, "symmetry": "B1g", "relative_intensity": null, "raman_active": true, "kinetic_energy": "H 96%", "motion": "stretches B–H"}, {"frequency_cm-1": 2291, "symmetry": "B3u (∥ a)", "relative_intensity": 46, "raman_active": false, "kinetic_energy": "H 96%", "motion": "stretches B–H"}, {"frequency_cm-1": 2293, "symmetry": "B2u (∥ b)", "relative_intensity": 26, "raman_active": false, "kinetic_energy": "H 96%", "motion": "stretches B–H"}, {"frequency_cm-1": 2303, "symmetry": "B1u (∥ c)", "relative_intensity": 23, "raman_active": false, "kinetic_energy": "H 94%", "motion": "stretches B–H"}, {"frequency_cm-1": 2307, "symmetry": "B3g", "relative_intensity": null, "raman_active": true, "kinetic_energy": "H 95%", "motion": "stretches B–H"}, {"frequency_cm-1": 2313, "symmetry": "Ag", "relative_intensity": null, "raman_active": true, "kinetic_energy": "H 95%", "motion": "stretches B–H"}, {"frequency_cm-1": 2314, "symmetry": "B2u (∥ b)", "relative_intensity": 4, "raman_active": false, "kinetic_energy": "H 95%", "motion": "stretches B–H"}, {"frequency_cm-1": 2344, "symmetry": "Ag", "relative_intensity": null, "raman_active": true, "kinetic_energy": "H 93%", "motion": "stretches B–H"}, {"frequency_cm-1": 2344, "symmetry": "B2u (∥ b)", "relative_intensity": 0, "raman_active": false, "kinetic_energy": "H 93%", "motion": "stretches B–H"}, {"frequency_cm-1": 2347, "symmetry": "B3u (∥ a)", "relative_intensity": 28, "raman_active": false, "kinetic_energy": "H 95%", "motion": "stretches B–H"}, {"frequency_cm-1": 2347, "symmetry": "B1g", "relative_intensity": null, "raman_active": true, "kinetic_energy": "H 95%", "motion": "stretches B–H"}, {"frequency_cm-1": 2376, "symmetry": "B3u (∥ a)", "relative_intensity": 52, "raman_active": false, "kinetic_energy": "H 91%", "motion": "stretches B–H antisymmetrically"}, {"frequency_cm-1": 2376, "symmetry": "B1g", "relative_intensity": null, "raman_active": true, "kinetic_energy": "H 91%", "motion": "stretches B–H antisymmetrically"}, {"frequency_cm-1": 2385, "symmetry": "Ag", "relative_intensity": null, "raman_active": true, "kinetic_energy": "H 93%", "motion": "stretches B–H antisymmetrically"}, {"frequency_cm-1": 2386, "symmetry": "B2u (∥ b)", "relative_intensity": 100, "raman_active": false, "kinetic_energy": "H 93%", "motion": "stretches B–H antisymmetrically"}, {"frequency_cm-1": 2403, "symmetry": "Au", "relative_intensity": null, "raman_active": false, "kinetic_energy": "H 90%", "motion": "stretches B–H antisymmetrically"}, {"frequency_cm-1": 2404, "symmetry": "B2g", "relative_intensity": null, "raman_active": true, "kinetic_energy": "H 90%", "motion": "stretches B–H antisymmetrically"}, {"frequency_cm-1": 2417, "symmetry": "B1u (∥ c)", "relative_intensity": 5, "raman_active": false, "kinetic_energy": "H 90%", "motion": "stretches B–H antisymmetrically"}, {"frequency_cm-1": 2418, "symmetry": "B3g", "relative_intensity": null, "raman_active": true, "kinetic_energy": "H 90%", "motion": "stretches B–H antisymmetrically"}, {"frequency_cm-1": 2633, "symmetry": "Ag", "relative_intensity": null, "raman_active": true, "kinetic_energy": "H 91%", "motion": "stretches B–H antisymmetrically"}, {"frequency_cm-1": 2633, "symmetry": "B3g", "relative_intensity": null, "raman_active": true, "kinetic_energy": "H 91%", "motion": "stretches B–H antisymmetrically"}, {"frequency_cm-1": 2636, "symmetry": "B1u (∥ c)", "relative_intensity": 34, "raman_active": false, "kinetic_energy": "H 91%", "motion": "stretches B–H antisymmetrically"}, {"frequency_cm-1": 2643, "symmetry": "B2u (∥ b)", "relative_intensity": 1, "raman_active": false, "kinetic_energy": "H 91%", "motion": "stretches B–H antisymmetrically"}]}}, "ground_state": {"method": "r²SCAN+rVV10", "program": "dft", "energy_above_hull_meV_per_atom": 7, "magnetic_order": "ferromagnetic", "kind_of_order_is_decided_in_this_method": false}, "notes_on_the_results": {"notes": ["No line or strength counts as a value, since the structure is unstable.", "The Born charges, as means over directions and each element's atoms, are 3.78 for U, 0.33 for B and −0.32 for H. A line's dipole needn't follow from the mean Born charges, since their principal values run from −0.05 to 1.05 for B and from −1.03 to 0.00 for H.", "An imaginary frequency means that in r²SCAN+rVV10 the crystal would distort along that vibration. Moving the atoms along the vibration at 166i cm⁻¹ would lower the space group to C222_1.", "The remaining notes are on the crystal's structure and ground state.", "The crystal lies 7 meV per atom above another structure of this formula, one from the Materials Project in space group P4_32_12.", "The magnetic order is undecided, since the lowest states are too close to rank with confidence."]}, "run_times": {"this_property": ["r²SCAN+rVV10 finite-difference Γ-point phonons with their ground state (42 atoms, 64 k-points, spin-polarised): 23 min on 16 vCPUs (AMD EPYC).", "r²SCAN+rVV10 single point with Berry-phase polarisation, 40 runs (42 atoms, 196 k-points, spin-polarised): 77 s to 3.1 min each on 16 vCPUs (AMD EPYC), summing to 94 min.", "HSE06 single point (42 atoms, 32 k-points, spin-polarised): 3.1 min on 16 vCPUs (AMD EPYC).", "HSE06 DFPT permittivity and Born charges with their ground state (42 atoms, 32 k-points, spin-polarised): 26 min on 32 vCPUs (AMD EPYC).", "Together these used 46 vCPU-hours."]}}